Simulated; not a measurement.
{"formula": "Ca4TiSn3Si4O20", "space_group": "P-1", "property": "elastic stiffness", "method": {"name": "r²SCAN, from the stresses under strains of about 1% with the atoms relaxed, at 0 K", "program": "dft", "known_error": "In our tests of r²SCAN on semiconductors and insulators without moments, the bulk modulus was typically 6% from the measured one (167 crystals), and the shear modulus 4%, mostly too high (57)."}, "notes": ["The constants are the independent ones, in Voigt's notation, with x along a and y in the plane of a and b.", "The first three moduli are a polycrystal's, as Hill's means of Reuss's and Voigt's bounds, and they give the sound speeds and the Debye temperature. The hydrostatic bulk modulus is a single crystal's, in the limit of zero pressure. The minimum conductivity is Cahill's estimate of what vibrations alone would carry in the same solid fully disordered, at high temperature, and isn't the crystal's.", "An elastically stable crystal can still have unstable vibrations.", "The values leave out spin–orbit coupling.", "The remaining notes are on the crystal's structure and ground state.", "In a wide-gap oxide of Ti, V, Nb, Ta, Mo or W, the gap in r²SCAN is typically 0 to 15% below the measured edge of absorption, by our tests."], "caution": "Some of these results are doubtful; see the notes after them.", "values": {"bulk_modulus_GPa": 127, "shear_modulus_GPa": 61.6, "young_modulus_GPa": 159, "poisson_ratio": 0.29, "elastically_stable": true, "elastic_constants_GPa": {"C11": 184, "C12": 78.9, "C13": 68.1, "C22": 225, "C23": 128, "C33": 244, "C44": 83.5, "C55": 66.6, "C66": 78.2, "C14": -5.9, "C15": 36.1, "C16": 23.0, "C24": -14.9, "C25": -23.6, "C26": 9.1, "C34": -39.3, "C35": 18.8, "C36": -17.0, "C45": -3.4, "C46": -9.9, "C56": 16.5}, "density_g_per_cm3": 4.29, "hydrostatic_bulk_modulus_GPa": 119, "bulk_modulus_bounds_GPa": [119, 134], "shear_modulus_bounds_GPa": [52.3, 70.9], "universal_anisotropy_index": 1.9, "bulk_over_shear_modulus": 2.06, "young_moduli_along_x_y_z_GPa": [125, 111, 130], "linear_compressibilities_along_x_y_z_per_TPa": [4.53, 1.15, 2.69], "longitudinal_sound_speed_km_per_s": 6.98, "transverse_sound_speed_km_per_s": 3.79, "mean_sound_speed_km_per_s": 4.23, "debye_temperature_K": 549, "minimum_lattice_thermal_conductivity_W_per_m_K": 1.5}, "structure": {"cell": {"a": 6.658, "b": 7.944, "c": 7.902, "alpha": 67.85, "beta": 86.32, "gamma": 86.91}, "sites": [["Ca", "2i", 0.1036, 0.5569, 0.223], ["Ca", "2i", 0.373, 0.9601, 0.2853], ["Ti", "1a", 0, 0, 0], ["Sn", "1h", 0.5, 0.5, 0.5], ["Sn", "2i", 0.2491, 0.7506, 0.7521], ["Si", "2i", 0.1252, 0.1924, 0.5571], ["Si", "2i", 0.3745, 0.3048, 0.9438], ["O", "2i", 0.03, 0.2343, 0.3591], ["O", "2i", 0.0423, 0.8577, 0.2705], ["O", "2i", 0.1196, 0.8013, 0.9593], ["O", "2i", 0.2071, 0.473, 0.9015], ["O", "2i", 0.2135, 0.3899, 0.5326], ["O", "2i", 0.2704, 0.1128, 0.9724], ["O", "2i", 0.2952, 0.0277, 0.5956], ["O", "2i", 0.3768, 0.7119, 0.5386], ["O", "2i", 0.4508, 0.6505, 0.2225], ["O", "2i", 0.472, 0.264, 0.14]], "relaxed_in": "r²SCAN", "starting_structure": "a calculated one from the Materials Project"}, "ground_state": {"method": "r²SCAN", "program": "dft", "energy_above_hull_meV_per_atom": 1, "magnetic_order": "none"}, "notes_on_the_results": {"notes": ["The crystal is so anisotropic that its polycrystal's shear modulus, and what follows from that, is only a rough guide."]}, "run_times": {"this_property": ["r²SCAN relaxation in a fixed cell for the elastic constants, 13 runs (32 atoms, 60 k-points): from 22 s (4 steps) to 89 s (6 steps) on 16 vCPUs, summing to 7.9 min."]}}